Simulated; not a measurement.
{"formula": "LaRhO3", "space_group": "Imma", "property": "relaxed structure and formation energy", "method": {"name": "r²SCAN", "program": "dft", "known_error": "On oxides and halides in our tests, it missed measured formation enthalpies by 0.07 eV per atom and volumes by 1% on average. Its competing phases and elements may have used any of our builds. Put on one zero, their energies agreed within 0.13 meV per atom in nine of ten, but about one magnetic run in fifty ended in another state."}, "notes": ["A learned potential took the relaxation's first steps, and DFT finished it. No distortion of lower symmetry was looked for, except any that an order of spins or orbitals brings, so the crystal may be unstable against one.", "The hull is built from a list of measured and predicted phases of these elements, in the same method. Most of those were relaxed by a learned potential and then loosely by DFT, which in a few left the potential's cell as it was.", "In our tests the cohesive energies of 22 transition metals missed by 0.4 eV per atom on average, and a compound carries its elements' errors in proportion.", "A label such as O1 counts that element's sites, in the structure's order.", "The formation energy is relative to double hcp La, fcc Rh and O₂ molecules."], "caution": "Some of these results are doubtful; see the notes after them.", "values": {"formation_energy_eV_per_atom": -2.362, "energy_above_hull_meV_per_atom": 27, "cohesive_energy_eV_per_atom": 5.94, "band_gap_eV": 0.72, "gap_is_direct": true, "least_direct_gap_eV": 0.72, "density_g_per_cm3": 7.72, "volume_Å3_per_atom": 12.47, "magnetic_order": "none", "dimensions_of_bonding": 3, "is_polar": false, "nearest_neighbours_Å": {"Rh–O": 2.04, "La–O": 2.36}, "neighbours": {"La": "7 O (1 at 2.36, 4 at 2.45 and 2 at 2.81 Å) [4 more O at 3.19 Å]", "Rh": "6 O (4 at 2.04 and 2 at 2.06 Å) [RhO₆ octahedron, angles 84 to 96°]", "O1": "2 Rh at 2.06 Å (148° apart) and 3 La (1 at 2.36 and 2 at 2.81 Å)", "O2": "2 Rh at 2.04 Å (153° apart) and 2 La at 2.45 Å"}, "shortest_distances_of_other_pairs_Å": {"La–Rh": 3.39, "La–La": 3.88, "Rh–Rh": 3.97}, "lowest_mixture_of_other_formulas": [{"formula": "LaRh2O5", "space_group": "Pnma", "share_of_atoms": 0.686, "formation_energy_eV_per_atom": -1.848, "structure_is_by_analogy": true}, {"formula": "La2O3", "space_group": "P-3m1", "share_of_atoms": 0.286, "formation_energy_eV_per_atom": -3.683, "structure_is_from": "the Materials Project"}, {"formula": "Rh", "share_of_atoms": 0.029}], "energy_above_that_mixture_meV_per_atom": -43}, "measured": ["Measured on LaRhO3 (perovskite, Pnma): band gap 1.6 eV (approximate value).", "Measured on LaRhO3 (Pnma): band gap 1.35 eV.", "Measured on LaRhO3 (perovskite, Pnma): density 7.866 g/cm³ (from unit-cell volume).", "Measured on LaRhO3 (Pnma): volume 12.43 Å³/atom (294 K, diffraction)."], "structure": {"cell": {"a": 5.487, "b": 7.934, "c": 5.729}, "sites": [["La", "4e", 0, 0.25, 0.4897], ["Rh", "4a", 0, 0, 0], ["O", "4e", 0, 0.25, 0.9008], ["O", "8g", 0.25, 0.0609, 0.25]], "relaxed_in": "r²SCAN", "before_relaxation": {"source": "a calculated one from the Alexandria database", "space_group": "C2/c", "cell": {"a": 9.914, "b": 5.549, "c": 9.878, "beta": 108.64}, "sites": [["La", "8f", 0.1319, 0.232, 0.6314], ["Rh", "4c", 0.25, 0.25, 0], ["Rh", "4e", 0, 0.2552, 0.25], ["O", "8f", 0.0727, 0.2402, 0.0724], ["O", "8f", 0.1522, 0.4864, 0.8364], ["O", "8f", 0.1633, 0.015, 0.3493]]}}, "notes_on_the_results": {"notes": ["The crystal's relaxation began in space group C2/c with 20 atoms in the primitive cell, and ended within 0.03 Å of the higher symmetry of space group Imma.", "Through its 7 O, La shares edges with 4 La and 6 Rh, and corners with 2 La and 2 Rh. Through its 6 O, Rh shares edges with 6 La, and corners with 2 La and 6 Rh (Rh–O–Rh 148 to 153°).", "The crystal lies 27 meV per atom above another structure of this formula, a measured one (COD 4511446) in space group Pnma. That structure has a formation energy of −2.389 eV per atom and 12.5 Å³ per atom, and is listed with 20 atoms in its primitive cell. On its own mesh of k-points, that structure's gap is 0.8 eV in r²SCAN (a full calculation, which looks between those k-points, may find it up to 1 eV narrower, or closed).", "No moments survive from a start with parallel spins.", "The band gap is direct, at Γ. The valence bands are as high at a point near k = (0, 0.27, 0), to within 0.01 eV. Here k is in the reciprocal axes of the conventional cell.", "In our tests on compounds of Rh, Ir, Pd, Pt or Au with oxygen or a halogen, so narrow a gap in r²SCAN was typically 45 to 65% narrower than HSE06's, which may itself be too wide."]}, "run_times": {"relaxation_and_ground_state": ["The learned potential PET-MAD, first guess at the structure, which DFT may not use (20 atoms): 14 s on 4 vCPUs (AMD EPYC).", "r²SCAN single point, 4 runs: from 9 s (10 atoms, 72 k-points, spin-polarised) to 20 s (20 atoms, 48 k-points, spin-polarised) on 4 vCPUs (AMD EPYC), summing to 51 s.", "r²SCAN single point (20 atoms, 192 k-points): 12 s on 16 vCPUs (AMD EPYC).", "r²SCAN relaxation, 3 runs (20 atoms): from 9 s (72 k-points, 6 steps) to 14 s (192 k-points, 2 steps) on 16 vCPUs (AMD EPYC), summing to 35 s.", "r²SCAN relaxation (10 atoms, 144 k-points, 2 steps): 9 s on 4 vCPUs (AMD EPYC).", "r²SCAN single point with band energies (10 atoms, 192 k-points, bands at 177 k-points): 8 s on 16 vCPUs (AMD EPYC).", "r²SCAN single point with band energies (10 atoms, 192 k-points, bands at 12 k-points): 8 s on 4 vCPUs (AMD EPYC).", "Together these used 20 vCPU-minutes."]}}